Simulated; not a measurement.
{"formula": "Sr6Ca2Mn5Fe3O24", "space_group": "P2", "property": "band gap", "method": {"name": "HSE06, without phonons or spin–orbit coupling", "program": "dft", "known_error": "In our tests HSE06 and r²SCAN disagreed on which magnets are half-metals, as on Co₂MnSi and Co₂FeSi, and we have no test of one spin's gap against measurement."}, "notes": ["HSE06 exaggerates a metal's splitting of the spins, and can make a half-metal of one that really has no such gap, or no moments.", "The calculation keeps the crystal's symmetry, so it could miss a gap that needs orbitals or charges to order, or atoms to pair.", "The remaining notes are on the crystal's structure and ground state.", "r²SCAN+U can choose the wrong magnetic order, or give one to a crystal that really has none."], "caution": "The crystal's structure or ground state is in some doubt; see the notes after the results.", "values": {"band_gap_eV": 0.0, "gap_of_one_spin_eV": 2.08, "sizes_of_the_largest_moments_within_atomic_spheres_μB": {"Fe": 3.53, "Mn": 2.75}}, "structure": {"cell": {"a": 7.581, "b": 7.643, "c": 7.603, "beta": 90}, "sites": [["Sr", "2e", 0.2493, 0, 0.7505], ["Sr", "2e", 0.2493, 0.5008, 0.2492], ["Sr", "2e", 0.2488, 0.5008, 0.7507], ["Ca", "2e", 0.2475, 0.9998, 0.2478], ["Mn", "1a", 0, 0.2487, 0], ["Mn", "1a", 0, 0.7523, 0], ["Mn", "1b", 0, 0.752, 0.5], ["Mn", "1c", 0.5, 0.2486, 0], ["Mn", "1c", 0.5, 0.7523, 0], ["Fe", "1b", 0, 0.2486, 0.5], ["Fe", "1d", 0.5, 0.2484, 0.5], ["Fe", "1d", 0.5, 0.7522, 0.5], ["O", "1a", 0, 0.0001, 0], ["O", "1a", 0, 0.5009, 0], ["O", "1b", 0, 0.502, 0.5], ["O", "1b", 0, 0.9988, 0.5], ["O", "1c", 0.5, 0.0009, 0], ["O", "1c", 0.5, 0.5005, 0], ["O", "1d", 0.5, 0.0005, 0.5], ["O", "1d", 0.5, 0.5005, 0.5], ["O", "2e", -0.0213, 0.2499, 0.2478], ["O", "2e", 0.0274, 0.7575, 0.249], ["O", "2e", 0.2492, 0.7503, 0.5231], ["O", "2e", 0.2505, 0.2436, 0.0275], ["O", "2e", 0.2497, 0.7509, -0.0234], ["O", "2e", 0.2519, 0.2435, 0.4741], ["O", "2e", 0.5245, 0.2506, 0.2475], ["O", "2e", 0.4725, 0.7583, 0.2484]], "relaxed_in": "r²SCAN+U (U = 1.7 eV on Mn and 2.5 eV on Fe)", "starting_structure": "a calculated one from the Materials Project"}, "ground_state": {"method": "r²SCAN+U", "program": "dft", "energy_above_hull_meV_per_atom": 38, "band_gap_eV": 0.0, "magnetic_order": "ferrimagnetic", "kind_of_order_is_decided_in_this_method": false}, "notes_on_the_results": {"notes": ["It is a half-metal in HSE06: the minority spin has a gap of 2.08 eV, with the Fermi level about 0.5 eV above the gap's lower edge.", "In r²SCAN+U it is a half-metal too.", "The remaining notes are on the crystal's structure and ground state.", "The magnetic order is undecided, since the lowest states are too close to rank with confidence.", "The crystal comes out as a metal with its U, which suits insulators: a U favours moments, and an order of charges or orbitals that would open a gap can be missed."]}, "run_times": {"this_property": ["HSE06 single point with band energies, 2 runs (40 atoms, 36 k-points, bands at 10 k-points, spin-polarised): 2.9 to 3.9 min each on 32 vCPUs (AMD EPYC).", "PBEsol+U single point, 6 runs (40 atoms, 8 k-points, spin-polarised): 26 to 34 s each on 4 vCPUs (AMD EPYC), summing to 3.1 min.", "PBEsol+U search for the lowest filling of the orbitals (40 atoms, 8 k-points, spin-polarised, light settings): 88 s on 4 vCPUs (AMD EPYC).", "Together these used 3.9 vCPU-hours."]}}